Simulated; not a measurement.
{"formula": "CuBr3", "space_group": "P-1", "property": "plasma frequency and Fermi velocity", "method": {"name": "r²SCAN+rVV10", "program": "The DFT code and BoltzTraP2 26.3.1", "known_error": "In our tests on 28 metals, its plasma frequencies missed the measured ones by 13% in the median and were mostly too high, most of all in the magnets Fe and FeSn, at 1.7 and 2.6 times the measured."}, "notes": ["BoltzTraP2 interpolated the bands from 4034 irreducible k-points. The sums over the Fermi surface are at 300 K, without spin–orbit coupling. The plasma frequency is Drude's, unscreened. All electrons are taken to have one mean free path λ, which isn't calculated. Correlations that make electrons heavier are left out."], "caution": "Some of these results are doubtful; see the notes after them.", "structure": {"cell": {"a": 5.94, "b": 6.365, "c": 6.3, "alpha": 111.89, "beta": 84.87, "gamma": 105.58}, "sites": [["Cu", "2i", 0.0248, 0.3264, 0.1517], ["Br", "2i", 0.208, 0.9785, 0.754], ["Br", "2i", 0.2583, 0.6625, 0.0882], ["Br", "2i", 0.2857, 0.349, 0.4193]], "relaxed_in": "r²SCAN+rVV10", "starting_structure": "a calculated one from the Alexandria database"}, "values": {"plasma_frequency_eV": 0.96, "rms_fermi_velocity_1e5_m_per_s": 2.24, "resistivity_times_mean_free_path_1e-16_ohm_m2": 131, "lowest_plasma_frequency_eV": 0.09, "highest_plasma_frequency_eV": 1.31, "resistivity_times_mean_free_path_along_best_axis_1e-16_ohm_m2": 72.7, "resistivity_times_mean_free_path_along_worst_axis_1e-16_ohm_m2": null}, "ground_state": {"method": "r²SCAN+rVV10", "program": "dft", "energy_above_hull_meV_per_atom": 62, "magnetic_order": "none"}, "notes_on_the_results": {"notes": ["The plasma frequency is 1.31 eV at 11° from [101], 1.01 along [110] and 0.09 at 14° from [1−1−1], with a root mean square of 0.96. On their own k-mesh, these sums have 0.19 states per eV and atom at the Fermi level.", "The resistivity times λ is 72.7 × 10⁻¹⁶ Ω m² at 14° from [101], 112 at 3° from [110] and 8400 at 14° from [1−1−1], with a harmonic mean of 131. A product of over 999 isn't given as a value, since it is only rough, and the k-mesh's noise can make it far too low.", "A plasma frequency under 0.2 eV may be mostly the k-mesh's noise.", "In this method it has few carriers, whose number rests on a slight overlap of the bands, so these figures are only rough.", "The remaining notes are on the crystal's structure and ground state.", "Another structure of this formula, one from Alexandria in space group P-1 too but with its atoms arranged differently, lies 15 meV per atom below the crystal.", "The ground state's bands, in r²SCAN+rVV10, touch or overlap only slightly, and that functional can close a real gap."]}, "run_times": {"this_property": ["r²SCAN+rVV10 single point with band energies, 9 runs (8 atoms, 240 k-points): from 17 s (bands at 320 k-points) to 42 s (bands at 1,403 k-points) on 16 vCPUs, summing to 4.3 min.", "BoltzTraP2, band interpolation and Boltzmann transport, 3 runs (8 atoms, 2 bands): from 2 s (196 irreducible k-points) to 6 s (1,403 irreducible k-points) on 4 vCPUs (AMD EPYC), summing to 10 s.", "BoltzTraP2, band interpolation and Boltzmann transport (8 atoms, 2 bands, 4,034 irreducible k-points): 32 s on 32 vCPUs (AMD EPYC).", "Together these used 86 vCPU-minutes."]}}